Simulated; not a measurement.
{"title": "On LiF(100), SiF₃Cl hands one Cl to one Li atom, and leaves with one of the surface's halogen atoms", "sort": "barrier of a ligand exchange", "process": "A model of a step in thermal atomic layer etching. Materials and reagents are varied systematically, so this pair needn't be a known or workable etch.", "equation": "F* + SiF₃Cl → Cl* + SiF₄", "notation": "A star marks what is bound to the surface. Each gas is the one written molecule, though some would condense or form dimers, as those of Al and Ga do strongly.", "surface": "LiF(100). The reacting atom is one of the top Li atoms, chosen for its low coordination. It starts with 5 F as neighbours, of which no F is terminal. Only paths that hand the ligand to that atom were searched.", "series": [{"series": "On fluorides and fluorinated surfaces, SiF₃Cl hands one Cl to a metal atom, and leaves with one of the surface's halogen atoms", "what_changes": "the surface", "here": "LiF(100)"}, {"series": "On LiF(100), a reagent hands one Cl to one Li atom, and leaves with one of the surface's halogen atoms", "what_changes": "the reagent", "here": "SiF₃Cl"}, {"series": "On LiF(100), a compound of Si hands one Cl to one Li atom, and leaves with one of the surface's halogen atoms", "what_changes": "the ligands that stay", "here": "SiF₃Cl"}], "method": {"slab": "The slab was cut from the crystal, at r²SCAN+rVV10's lattice, as a stoichiometric and nonpolar one whose ending the learned potential PET-MAD chose. Both its sides were relaxed in r²SCAN+rVV10 before its lowest atoms were held. For this record DFT relaxed all but the 60 held atoms of the slab's 150 (Li₇₅F₇₅), in a periodic cell of 11.58 by 11.58 Å at 118° (1.18 nm²) that is 25 Å high.", "dft": "Plane-wave PAW DFT, with a cutoff of 570 eV (around which the plane waves fade out), the Γ point alone, Gaussian smearing of 0.02 eV and a dipole correction. Each gas is one molecule in a box, at the same cutoff. Structures were converged on r²SCAN+rVV10's own forces, to 0.03 eV/Å unless a doubt says otherwise, by our optimiser, in which a learned potential only chooses the next point. Each energy is then a single point with a search for lower electronic states, magnetic ones included. The values in HSE06-D3(BJ), rev-vdW-DF2, RPBE and ωB97M-V are such single points on r²SCAN+rVV10's structures, and not those methods' own minima or saddles. RPBE has no dispersion term, so can put a state that dispersion binds, as it does a large adsorbed molecule, far too high. The values on a finer k-mesh are single points on the same structures.", "search": "Paths were searched with the potential PET-MAD (PET-MAD-S 1.6, learned from r²SCAN without spin), with D3(BJ) added. From 16 choices of reacting atoms it relaxed 199 poses with the bonds half made, tried to climb from 25 of them to saddles, and drove the bonds from 20 other starts, and found 19 paths, repeats included. The choices were of these sorts: Si goes to a bridging F of the same Li atom; Si goes to a bridging F that isn't bonded to that Li atom. 2 of the lowest paths were then tried in DFT. The record gives one that runs downhill from the gas if there is one, and otherwise the lowest, preferring those without side reactions. Each saddle has a negative curvature in DFT, and was followed down on both sides. A lower path, or another reaction altogether, may exist. Any barrier between the gas and the path's start wasn't searched for in DFT. Where a path's products lie above its saddle, it was ranked mostly by their energy in the potential. The potential also searched for deeper bound states, from about 30 starts in which the ligand had already passed. In r²SCAN+rVV10, none had a rise to the products over 0.1 eV above the path's largest.", "zero_point_terms": "They are harmonic, from the vibrations of 9 atoms at and around the reacting bonds, with all the others held. None is given for a value whose free molecule isn't wholly among those atoms.", "warnings": "The optimiser's points go through the program's interface for dynamics, which can warn of a trajectory's energy whenever the search jumps to an unrelated structure. A real change of electronic state at a given structure shows against its single point, and is then listed as a doubt."}, "known_errors": ["This sort missed our check against the temperatures at which chlorosilanes begin to exchange Cl for F on fluoride powders, which tests only an order. Over 14 cases, the path's highest point over the free reagent in r²SCAN+rVV10 put 16 of 22 like pairs (73%) in the measured order, where the mark was 75% and chance gives 50%. No other reagent or sort of surface was tested. Si(CH₃)₄, which doesn't react, lay above SiCl₄ on 5 of the 5 fluorides that have both values, where the mark was 5 of 6. No single step's measured barrier was found.", "A search with twice the effort and another seed led DFT to a highest saddle or a product over 0.1 eV lower in 8 of 28 repeated cases (by up to 1.19 eV), and to another sort of outcome in 3. On bare oxides alone, it found a lower one in 4 of 7. A finer k-mesh changed 14 cases' energies by 0.003 eV on average (0.4% of their mean size), and by at most 0.01.", "Molecules and crystals passed our check of the changes between like cases, against measured or tabulated enthalpies, which include the vibrations that these energies lack. r²SCAN+rVV10's mean errors, with their shares of the enthalpies' mean size, were 0.17 eV (5%) for 19 sublimations of halides, 0.10 eV (9%) for 13 gaseous dimers and adducts, 0.31 eV (33%) for 9 gas reactions that each exchange two to four F for Cl (half of it from InF₃ alone) and 0.33 eV (35%) for 4 reactions that form gaseous acetylacetonates. In the first two groups its values mostly lie above the enthalpies. On r²SCAN+rVV10's structures the four shares were 4, 8, 50 and 52% in HSE06-D3(BJ); 11, 10, 39 and 46% in rev-vdW-DF2; 43, 42, 41 and 53% in RPBE; 4, 5, 35 and 24% in ωB97M-V.", "Energies are electronic ones, extrapolated to no smearing, with no zero-point, thermal or entropy terms and no spin–orbit coupling. They hold for this slab and coverage, and the slab's size wasn't varied for this case."], "doubts": ["Some of these results are doubtful; see the notes after them."], "reacting_bonds": {"site_and_mechanism": "Si goes to a bridging F that isn't bonded to that Li atom", "bonds_to_form": ["Cl155–Li52", "Si151–F121"], "bonds_to_break": ["Si151–Cl155"], "bonds_free_to_break_or_stay": ["F121–Li46", "F121–Li47", "F121–Li48", "F121–Li49", "F121–Li53"]}, "outcome": "Two saddles were found on the path.", "values": [{"quantity": "barrier", "definition": "The energy of saddle 2 less that of the path's start. It's the path's largest rise from a minimum to a later saddle.", "eV": {"r²SCAN+rVV10": 0.64, "HSE06-D3(BJ)": 0.62, "rev-vdW-DF2": 0.7, "RPBE": 0.86, "ωB97M-V": 0.65, "r²SCAN+rVV10 on a finer k-mesh": 0.64}, "agreement": "The slab's 4 methods with dispersion span 0.08 eV, or 12% of r²SCAN+rVV10's value.", "zero_point_term_to_add_eV": {"r²SCAN+rVV10": 0.01}}, {"quantity": "saddle's energy from the gas", "definition": "The energy of saddle 2 less that of the reactants apart. It's negative where the saddle lies below the gas's level.", "eV": {"r²SCAN+rVV10": 0.23, "HSE06-D3(BJ)": 0.13, "rev-vdW-DF2": 0.52, "RPBE": 1.33, "ωB97M-V": 0.32, "r²SCAN+rVV10 on a finer k-mesh": 0.23}, "agreement": "The slab's 4 methods with dispersion agree on the sign, and span 0.39 eV, or 170% of r²SCAN+rVV10's value. RPBE, without dispersion, has the same sign as r²SCAN+rVV10."}, {"quantity": "reverse barrier", "definition": "The energy of saddle 2 less that of the path's end. It's the largest such rise on the way back from the path's end.", "eV": {"r²SCAN+rVV10": 0.8, "HSE06-D3(BJ)": 0.86, "rev-vdW-DF2": 0.83, "RPBE": 1.08, "ωB97M-V": 0.86, "r²SCAN+rVV10 on a finer k-mesh": 0.8}, "agreement": "The slab's 4 methods with dispersion span 0.06 eV, or 7% of r²SCAN+rVV10's value.", "zero_point_term_to_add_eV": {"r²SCAN+rVV10": -0.01}}, {"quantity": "largest rise", "definition": "Each method's own largest rise from one state to a later one, between the reactants and the products, among the states that it calculated. In r²SCAN+rVV10 it's from the path's start to saddle 2.", "eV": {"r²SCAN+rVV10": 0.64, "HSE06-D3(BJ)": 0.62, "rev-vdW-DF2": 0.7, "RPBE": 1.33, "ωB97M-V": 0.65, "r²SCAN+rVV10 on a finer k-mesh": 0.64}, "agreement": "The slab's 4 methods with dispersion span 0.08 eV, or 12% of r²SCAN+rVV10's value.", "zero_point_term_to_add_eV": {"r²SCAN+rVV10": 0.01}}, {"quantity": "adsorption energy", "definition": "The energy of the path's start less that of the reactants apart. It's negative where the gas binds. That state is a chemically bound adduct, with Si151–F124 formed. Only places near the reacting sites were searched.", "eV": {"r²SCAN+rVV10": -0.41, "HSE06-D3(BJ)": -0.49, "rev-vdW-DF2": -0.18, "RPBE": 0.48, "ωB97M-V": -0.33, "r²SCAN+rVV10 on a finer k-mesh": -0.41}, "agreement": "The slab's 4 methods with dispersion agree on the sign, and span 0.31 eV, or 76% of r²SCAN+rVV10's value. RPBE, without dispersion, has the opposite sign to r²SCAN+rVV10."}, {"quantity": "reaction energy", "definition": "The energy of the products apart less that of the reactants apart. It's negative where the step releases energy. The surface after was relaxed from this path's end, and may not be in its lowest form.", "eV": {"r²SCAN+rVV10": -0.27, "HSE06-D3(BJ)": -0.39, "rev-vdW-DF2": -0.15, "RPBE": -0.02, "ωB97M-V": -0.29, "r²SCAN+rVV10 on a finer k-mesh": -0.27}, "agreement": "The slab's 4 methods with dispersion agree on the sign, and span 0.24 eV, or 89% of r²SCAN+rVV10's value."}, {"quantity": "reaction energy before anything leaves", "definition": "The energy of the path's end less that of the reactants apart.", "eV": {"r²SCAN+rVV10": -0.57, "HSE06-D3(BJ)": -0.73, "rev-vdW-DF2": -0.31, "RPBE": 0.25, "ωB97M-V": -0.55, "r²SCAN+rVV10 on a finer k-mesh": -0.57}, "agreement": "The slab's 4 methods with dispersion agree on the sign, and span 0.42 eV, or 74% of r²SCAN+rVV10's value. RPBE, without dispersion, has the opposite sign to r²SCAN+rVV10."}, {"quantity": "desorption energy of what leaves", "definition": "The energy of the products apart less that of the path's end. It includes the surface's relaxation afterwards, and no barrier to it was searched for.", "eV": {"r²SCAN+rVV10": 0.3, "HSE06-D3(BJ)": 0.34, "rev-vdW-DF2": 0.16, "RPBE": -0.27, "ωB97M-V": 0.26, "r²SCAN+rVV10 on a finer k-mesh": 0.3}, "agreement": "The slab's 4 methods with dispersion agree on the sign, and span 0.18 eV, or 60% of r²SCAN+rVV10's value. RPBE, without dispersion, has the opposite sign to r²SCAN+rVV10."}], "notes": ["Where two minima follow each other on the path, the saddle between them wasn't located. They can differ in conformation or in bonding.", "The potential also found a route to the products apart with no saddle, whose top it puts at +0.1 eV, so the gas may be able to leave without crossing this one.", "No rate is given, since the barrier or the vibrations that were calculated don't support one."], "states": {"about": "All of these are r²SCAN+rVV10's, unless a key names another method. An atom's number is its place in the cell, and a bonded neighbour is any atom within about 1.3 times the sum of the covalent radii, which at a saddle can be a mere contact. Energies count from the surface before the step, with any arriving gas far away. An imaginary wavenumber is from DFT's curvature along a direction that the optimiser's model gave, so its size is a lower limit. A slab's gap and edges are those of the whole thin slab at its k-points, surface states and underside included, so they aren't the material's own. Where a molecule has no bound empty level, its LUMO is a state of its box. The dipole is the whole cell's, and is positive where its positive end is on top.", "in_order": [{"state": "the surface before the step", "is": "a minimum", "lengths_Å": {"F121–Li46": 1.99, "F121–Li47": 1.98, "F121–Li48": 2.0, "F121–Li49": 1.99, "F121–Li53": 1.99}, "bonded_neighbours_Å": {"Li46": "F107 1.95, F124 1.98, F130 1.99, F121 1.99, F135 1.99", "Li47": "F106 1.95, F121 1.98, F130 1.99, F132 1.99, F127 1.99", "Li48": "F108 1.99, F109 1.99, F107 1.99, F106 1.99, F76 2.00, F121 2.00", "Li49": "F108 1.95, F127 1.99, F134 1.99, F121 1.99, F126 1.99", "Li52": "F110 1.95, F129 1.99, F124 1.99, F122 1.99, F123 1.99", "Li53": "F109 1.95, F124 1.99, F126 1.99, F121 1.99, F123 1.99", "F121": "Li47 1.98, Li49 1.99, Li46 1.99, Li53 1.99, Li48 2.00"}, "bader_charges_e": {"Li46": 0.92, "Li47": 0.92, "Li48": 0.91, "Li49": 0.92, "Li52": 0.92, "Li53": 0.92, "F121": -0.91}, "gap_eV": {"r²SCAN+rVV10": 7.77, "HSE06-D3(BJ)": 8.75}, "band_edges_from_the_vacuum_eV": {"r²SCAN+rVV10": {"highest_filled": -8.18, "lowest_empty": -0.41}, "HSE06-D3(BJ)": {"highest_filled": -9.27, "lowest_empty": -0.53}}, "dipole_e_Å": -0.02}, {"state": "the arriving gas", "is": "a molecule of SiClF₃", "lengths_Å": {"Si151–Cl155": 2.0}, "bonded_neighbours_Å": {"Si151": "F154 1.56, F153 1.56, F152 1.56, Cl155 2.00", "Cl155": "Si151 2.00"}, "bader_charges_e": {"Si151": 3.32, "Cl155": -0.77}, "homo_lumo_gap_eV": {"r²SCAN+rVV10": 8.65, "HSE06-D3(BJ)": 9.19}}, {"state": "the path's start", "is": "a minimum", "energy_eV": -0.41, "lengths_Å": {"Cl155–Li52": 3.14, "Si151–F121": 3.34, "Si151–Cl155": 2.06, "F121–Li46": 2.02, "F121–Li47": 1.99, "F121–Li48": 1.95, "F121–Li49": 1.99, "F121–Li53": 2.02}, "bonded_neighbours_Å": {"Li46": "F130 1.88, F152 1.99, F135 1.99, F107 2.02, F121 2.02, F124 2.18", "Li47": "F106 1.97, F127 1.98, F132 1.98, F121 1.99, F130 2.00", "Li48": "F121 1.95, F109 1.98, F107 1.98, F108 1.99, F106 1.99, F76 2.02", "Li49": "F108 1.97, F127 1.98, F134 1.98, F121 1.99, F126 2.01", "Li52": "F129 1.90, F122 1.98, F123 1.99, F110 1.99, F124 2.19", "Li53": "F126 1.88, F154 1.99, F123 1.99, F109 2.02, F121 2.02, F124 2.19", "F121": "Li48 1.95, Li47 1.99, Li49 1.99, Li53 2.02, Li46 2.02", "Si151": "F153 1.60, F152 1.61, F154 1.61, F124 1.89, Cl155 2.06", "Cl155": "Si151 2.06"}, "bader_charges_e": {"Li46": 0.91, "Li47": 0.92, "Li48": 0.91, "Li49": 0.92, "Li52": 0.92, "Li53": 0.91, "F121": -0.91, "Si151": 3.33, "Cl155": -0.78, "sum over the atoms from the gas": -0.05}, "gap_eV": {"r²SCAN+rVV10": 6.97, "HSE06-D3(BJ)": 7.63}, "dipole_e_Å": -0.7, "other_bonds_since_the_reactants": "Li46–F152, Li53–F154 and F124–Si151 formed, and Li51–F124 parted"}, {"state": "saddle 1", "is": "a saddle", "energy_eV": 0.11, "lengths_Å": {"Cl155–Li52": 3.56, "Si151–F121": 2.08, "Si151–Cl155": 2.1, "F121–Li46": 2.16, "F121–Li47": 2.18, "F121–Li48": 2.52, "F121–Li49": 2.17, "F121–Li53": 2.15}, "angles_deg": {"Si151–Cl155–Li52": 76, "Cl155–Si151–F121": 165, "Li46–F121–Si151": 78, "Li47–F121–Si151": 128, "Li48–F121–Si151": 142, "Li49–F121–Si151": 128, "Li53–F121–Si151": 79}, "imaginary_wavenumber_per_cm": 119, "bonded_neighbours_Å": {"Li46": "F152 1.85, F130 1.87, F135 1.89, F107 1.93, F124 2.12, F121 2.16, Si151 2.68", "Li47": "F132 1.95, F127 1.98, F130 1.98, F106 2.03, F121 2.18", "Li48": "F76 1.93, F108 1.95, F106 1.96, F107 1.96, F109 1.96", "Li49": "F134 1.95, F126 1.98, F127 1.98, F108 2.03, F121 2.17", "Li52": "F129 1.93, F122 1.97, F123 1.98, F110 2.05, F124 2.24", "Li53": "F154 1.85, F126 1.87, F123 1.89, F109 1.93, F124 2.12, F121 2.15, Si151 2.68", "F121": "Si151 2.08, Li53 2.15, Li46 2.16, Li49 2.17, Li47 2.18", "Si151": "F153 1.60, F154 1.63, F152 1.63, F124 1.95, F121 2.08, Cl155 2.10, Li46 2.68, Li53 2.68", "Cl155": "Si151 2.10"}, "bader_charges_e": {"Li46": 0.91, "Li47": 0.92, "Li48": 0.91, "Li49": 0.92, "Li52": 0.92, "Li53": 0.91, "F121": -0.9, "Si151": 3.33, "Cl155": -0.8}, "gap_eV": {"r²SCAN+rVV10": 5.98, "HSE06-D3(BJ)": 6.56}, "dipole_e_Å": -1.04, "other_bonds_since_the_reactants": "Li46–F152, Li53–F154 and F124–Si151 formed, and Li51–F124 parted"}, {"state": "intermediate 1", "is": "a minimum", "energy_eV": -0.37, "lengths_Å": {"Cl155–Li52": 5.83, "Si151–F121": 1.93, "Si151–Cl155": 2.07, "F121–Li46": 2.14, "F121–Li47": 2.17, "F121–Li48": 2.54, "F121–Li49": 2.16, "F121–Li53": 2.14}, "other_bonds_since_the_reactants": "Li46–F152 and Li53–F154 formed"}, {"state": "saddle 2", "is": "a saddle", "energy_eV": 0.23, "lengths_Å": {"Cl155–Li52": 2.6, "Si151–F121": 1.74, "Si151–Cl155": 2.31, "F121–Li46": 2.94, "F121–Li47": 2.14, "F121–Li48": 3.49, "F121–Li49": 2.14, "F121–Li53": 2.94}, "angles_deg": {"Si151–Cl155–Li52": 105, "Cl155–Si151–F121": 163, "Li46–F121–Si151": 65, "Li47–F121–Si151": 130, "Li48–F121–Si151": 104, "Li49–F121–Si151": 131, "Li53–F121–Si151": 65}, "imaginary_wavenumber_per_cm": 42, "bonded_neighbours_Å": {"Li46": "F135 1.81, F130 1.82, F124 1.85, F152 1.88, F107 2.05, Si151 2.71", "Li47": "F132 1.90, F127 1.98, F130 2.02, F121 2.14, F106 2.15", "Li48": "F76 1.89, F108 1.96, F106 1.96, F109 1.97, F107 1.97", "Li49": "F134 1.90, F127 1.98, F126 2.03, F121 2.14, F108 2.14", "Li52": "F129 1.88, F122 2.00, F123 2.02, F110 2.20, Cl155 2.60", "Li53": "F123 1.80, F126 1.82, F124 1.85, F154 1.88, F109 2.05, Si151 2.71", "F121": "Si151 1.74, Li47 2.14, Li49 2.14", "Si151": "F153 1.60, F154 1.65, F152 1.65, F121 1.74, F124 1.84, Cl155 2.31, Li53 2.71, Li46 2.71", "Cl155": "Si151 2.31, Li52 2.60, Li74 2.61"}, "bader_charges_e": {"Li46": 0.9, "Li47": 0.92, "Li48": 0.91, "Li49": 0.92, "Li52": 0.92, "Li53": 0.9, "F121": -0.89, "Si151": 3.36, "Cl155": -0.81}, "gap_eV": {"r²SCAN+rVV10": 6.05, "HSE06-D3(BJ)": 6.61}, "dipole_e_Å": -1.09, "other_bonds_since_the_reactants": "Li46–F152, Li53–F154, Li74–Cl155 and F124–Si151 formed, and Li51–F124, Li52–F124 and Li74–F124 parted"}, {"state": "intermediate 2", "is": "a minimum", "energy_eV": -0.45, "lengths_Å": {"Cl155–Li52": 2.29, "Si151–F121": 1.59, "Si151–Cl155": 3.36, "F121–Li46": 4.11, "F121–Li47": 2.86, "F121–Li48": 4.77, "F121–Li49": 2.8, "F121–Li53": 4.07}, "bonded_neighbours_Å": {"Li46": "F130 1.85, F135 1.91, F152 2.12, F107 2.19, F124 2.34, Cl155 2.34", "Li47": "F132 1.88, F106 1.96, F127 1.98, F124 2.03, F130 2.03", "Li48": "F76 1.93, F109 1.95, F107 1.95, F106 1.97, F108 1.97", "Li49": "F134 1.89, F108 1.97, F127 1.97, F124 2.03, F126 2.05", "Li52": "F129 1.84, F110 1.96, F122 2.04, F123 2.10, Cl155 2.29", "Li53": "F126 1.86, F123 1.91, F154 2.10, F109 2.18, F124 2.31, Cl155 2.36", "F121": "Si151 1.59", "Si151": "F121 1.59, F153 1.59, F154 1.60, F152 1.60, F124 1.94", "Cl155": "Li52 2.29, Li74 2.30, Li46 2.34, Li53 2.36, Li51 2.85"}, "bader_charges_e": {"Li46": 0.91, "Li47": 0.92, "Li48": 0.91, "Li49": 0.92, "Li52": 0.91, "Li53": 0.91, "F121": -0.87, "Si151": 3.4, "Cl155": -0.86}, "gap_eV": {"r²SCAN+rVV10": 6.63, "HSE06-D3(BJ)": 7.18}, "dipole_e_Å": -0.85, "other_bonds_since_the_reactants": "Li46–F152, Li46–Cl155, Li47–F124, Li49–F124, Li51–Cl155, Li53–F154, Li53–Cl155, Li74–Cl155 and 1 more formed, and Li51–F124, Li52–F124 and Li74–F124 parted"}, {"state": "the path's end", "is": "a minimum", "energy_eV": -0.57, "lengths_Å": {"Cl155–Li52": 2.34, "Si151–F121": 1.56, "Si151–Cl155": 3.7, "F121–Li46": 4.29, "F121–Li47": 3.09, "F121–Li48": 4.83, "F121–Li49": 2.9, "F121–Li53": 4.14}, "bonded_neighbours_Å": {"Li46": "F130 1.87, F107 2.01, F135 2.02, F124 2.09, Cl155 2.37", "Li47": "F132 1.94, F106 1.95, F124 1.96, F127 1.98, F130 2.02", "Li48": "F109 1.97, F107 1.98, F106 1.99, F108 1.99, F124 2.00, F76 2.04", "Li49": "F134 1.95, F108 1.95, F124 1.96, F127 1.97, F126 2.03", "Li52": "F129 1.86, F110 1.98, F122 2.04, F123 2.06, Cl155 2.34", "Li53": "F126 1.88, F123 2.01, F109 2.02, F124 2.07, Cl155 2.39", "F121": "Si151 1.56", "Si151": "F152 1.56, F154 1.56, F153 1.56, F121 1.56", "Cl155": "Li74 2.34, Li52 2.34, Li46 2.37, Li53 2.39"}, "bader_charges_e": {"Li46": 0.91, "Li47": 0.91, "Li48": 0.91, "Li49": 0.91, "Li52": 0.91, "Li53": 0.91, "F121": -0.86, "Si151": 3.4, "Cl155": -0.87}, "gap_eV": {"r²SCAN+rVV10": 6.6, "HSE06-D3(BJ)": 7.16}, "dipole_e_Å": -0.34, "other_bonds_since_the_reactants": "Li46–Cl155, Li47–F124, Li48–F124, Li49–F124, Li53–Cl155 and Li74–Cl155 formed, and Li51–F124, Li52–F124 and Li74–F124 parted"}, {"state": "the surface after the step", "is": "a minimum", "lengths_Å": {"Cl155–Li52": 2.37}, "bonded_neighbours_Å": {"Li46": "F130 1.87, F107 2.00, F135 2.02, F124 2.05, Cl155 2.36", "Li47": "F124 1.95, F106 1.96, F132 1.97, F127 1.98, F130 2.01", "Li48": "F124 1.93, F109 1.99, F107 1.99, F106 1.99, F108 2.00, F76 2.01", "Li49": "F124 1.95, F108 1.96, F127 1.97, F134 1.97, F126 2.02", "Li52": "F129 1.87, F110 2.00, F122 2.04, F123 2.04, Cl155 2.37", "Li53": "F126 1.88, F109 2.00, F123 2.03, F124 2.04, Cl155 2.37", "Cl155": "Li46 2.36, Li53 2.37, Li52 2.37, Li74 2.38"}, "bader_charges_e": {"Li46": 0.91, "Li47": 0.91, "Li48": 0.91, "Li49": 0.92, "Li52": 0.91, "Li53": 0.91, "Cl155": -0.88}, "gap_eV": {"r²SCAN+rVV10": 6.59, "HSE06-D3(BJ)": 7.14}, "band_edges_from_the_vacuum_eV": {"r²SCAN+rVV10": {"highest_filled": -7.44, "lowest_empty": -0.85}, "HSE06-D3(BJ)": {"highest_filled": -8.1, "lowest_empty": -0.96}}, "dipole_e_Å": -0.3, "other_bonds_since_the_reactants": "Li46–Cl155, Li47–F124, Li48–F124, Li49–F124, Li53–Cl155 and Li74–Cl155 formed, and Li51–F124, Li52–F124 and Li74–F124 parted"}, {"state": "the leaving gas", "is": "a molecule of SiF₄", "lengths_Å": {"Si151–F121": 1.56}, "bonded_neighbours_Å": {"F121": "Si151 1.56", "Si151": "F121 1.56, F152 1.56, F153 1.56, F154 1.56"}, "bader_charges_e": {"F121": -0.85, "Si151": 3.4}, "homo_lumo_gap_eV": {"r²SCAN+rVV10": 10.54, "HSE06-D3(BJ)": 11.55}}]}, "structures": {"about": "Positions in Å of the reacting groups and the atoms that hold them, with the vacuum along +z. The minima and saddles are r²SCAN+rVV10's. The slab is periodic in its plane, so two bonded atoms may be printed a cell apart.", "the path's start": "Li46 9.35 3.69 14.03; Li47 9.88 1.01 13.94; Li48 8.18 2.05 12.02; Li49 7.16 0.33 13.94; Li52 5.70 5.86 14.00; Li53 6.37 2.94 14.03; Li74 8.57 6.57 14.00; F76 8.18 2.05 10.00; F106 9.88 1.02 11.97; F107 9.17 3.77 12.02; F108 7.15 0.34 11.97; F109 6.49 3.10 12.02; F110 5.83 5.77 12.02; F121 8.18 2.03 13.97; F122 6.81 7.50 13.93; F123 4.76 4.11 13.96; F124 7.51 4.74 14.55; F126 5.42 1.33 13.96; F127 8.86 -0.68 13.98; F129 4.07 6.83 13.98; F130 10.95 2.71 13.96; F132 11.58 -0.01 13.97; F134 6.14 -1.37 13.98; F135 10.22 5.48 13.96; Si151 7.62 4.28 16.38; F152 9.13 3.87 16.00; F153 7.73 3.84 17.91; F154 6.48 3.22 16.00; Cl155 7.14 6.24 16.77", "saddle 1": "Li46 9.47 3.80 13.92; Li47 9.94 1.02 14.05; Li48 8.17 2.05 11.92; Li49 7.10 0.32 14.05; Li52 5.71 5.81 14.06; Li53 6.21 2.99 13.92; Li74 8.58 6.52 14.07; F76 8.18 2.05 9.99; F106 9.85 1.04 12.02; F107 9.18 3.74 12.01; F108 7.17 0.38 12.02; F109 6.50 3.07 12.01; F110 5.82 5.77 12.02; F121 8.14 2.19 14.44; F122 6.83 7.44 14.01; F123 4.70 4.12 13.88; F124 7.55 4.57 14.38; F126 5.39 1.31 13.90; F127 8.85 -0.63 14.01; F129 4.08 6.84 14.00; F130 10.97 2.69 13.90; F132 11.59 -0.02 14.00; F134 6.13 -1.37 13.99; F135 10.28 5.51 13.89; Si151 7.81 3.52 16.00; F152 9.39 3.86 15.77; F153 8.10 2.36 17.06; F154 6.25 3.09 15.77; Cl155 7.39 5.23 17.15", "saddle 2": "Li46 9.61 3.86 13.98; Li47 9.96 0.95 14.17; Li48 8.17 2.07 11.87; Li49 7.11 0.24 14.17; Li52 5.67 5.89 14.22; Li53 6.06 2.97 13.98; Li74 8.59 6.62 14.22; F76 8.18 2.05 9.98; F106 9.83 1.05 12.03; F107 9.22 3.74 11.97; F108 7.18 0.39 12.04; F109 6.46 3.06 11.98; F110 5.83 5.76 12.03; F121 8.28 1.60 15.33; F122 6.81 7.51 13.98; F123 4.69 4.15 13.93; F124 7.79 3.60 14.18; F126 5.39 1.28 13.90; F127 8.86 -0.68 14.00; F129 4.07 6.85 14.01; F130 10.98 2.67 13.89; F132 11.59 -0.02 14.01; F134 6.14 -1.38 14.01; F135 10.28 5.54 13.94; Si151 7.89 3.17 15.97; F152 9.48 3.63 15.84; F153 7.98 2.83 17.52; F154 6.28 2.83 15.84; Cl155 7.34 5.41 16.17", "the path's end": "Li46 9.35 3.70 14.05; Li47 9.89 0.98 13.92; Li48 8.17 2.05 12.04; Li49 7.17 0.28 13.92; Li52 5.67 5.88 14.00; Li53 6.36 2.94 14.06; Li74 8.59 6.62 14.00; F76 8.17 2.06 10.00; F106 9.88 1.03 11.97; F107 9.17 3.76 12.05; F108 7.15 0.34 11.97; F109 6.49 3.08 12.05; F110 5.82 5.78 12.03; F121 8.41 0.33 16.55; F122 6.80 7.58 13.95; F123 4.70 4.06 13.96; F124 8.19 1.96 14.04; F126 5.42 1.32 13.98; F127 8.87 -0.71 13.93; F129 4.06 6.83 13.98; F130 10.93 2.71 13.98; F132 11.58 0.02 13.97; F134 6.15 -1.37 13.98; F135 10.30 5.47 13.96; Si151 8.13 1.79 17.03; F152 9.29 2.72 16.56; F153 8.10 1.80 18.59; F154 6.71 2.22 16.53; Cl155 7.49 4.82 15.01"}, "notes_on_the_results": {"doubts": ["DFT also converged a saddle 0.60 eV lower, on a proposed path that it didn't follow. That may belong to only a part of the step or lead to a poorer product, or the barrier may be that much lower."]}, "run_times": ["search for a molecule's low forms with the learned potential OrbMol-v2, 2 runs (5 atoms): 11 to 18 s each on 8 vCPUs (AMD EPYC).", "search for the step's paths with the learned potential PET-MAD and D3(BJ) (155 atoms): 4,471 s on 16 vCPUs (AMD EPYC).", "r²SCAN+rVV10 relaxation, with the learned potential PET-MAD choosing the steps, 8 runs (150 to 155 atoms): 24 to 409 s each on 16 vCPUs (AMD EPYC, Intel Xeon).", "r²SCAN+rVV10 single point, with a search for lower electronic states, 17 runs (150 to 155 atoms): 33 to 374 s each on 16 vCPUs (AMD EPYC, AMD EPYC 9755, Intel Xeon, Intel Xeon 6975P-C).", "r²SCAN+rVV10 relaxation of a molecule in the DFT code, with the learned potential PET-MAD choosing the steps, 3 runs (5 atoms): 19 to 21 s each on 8 vCPUs (AMD EPYC).", "r²SCAN+rVV10 single point of a molecule in the DFT code, with a search for lower electronic states, 9 runs (5 atoms): 18 to 69 s each on 8 vCPUs (AMD EPYC, AMD EPYC 9755, Intel Xeon).", "r²SCAN+rVV10 search for saddles and their ends in the DFT code, with the learned potential PET-MAD choosing the steps, 2 runs (155 atoms): 116 to 985 s each on 16 vCPUs (AMD EPYC).", "rev-vdW-DF2 single point of a molecule in the DFT code, with a search for lower electronic states, 4 runs (5 atoms): 19 to 32 s each on 8 vCPUs (AMD EPYC, Intel Xeon).", "RPBE single point of a molecule in the DFT code, with a search for lower electronic states, 4 runs (5 atoms): 9 to 16 s each on 8 vCPUs (AMD EPYC, Intel Xeon).", "HSE06-D3(BJ) single point of a molecule in the DFT code, with a search for lower electronic states, 4 runs (5 atoms): 22 to 48 s each on 8 vCPUs (AMD EPYC, AMD EPYC 9755).", "ωB97M-V single point of a molecule in the DFT code, with a search for lower electronic states, 4 runs (5 atoms): 44 to 94 s each on 8 vCPUs (AMD EPYC, Intel Xeon).", "rev-vdW-DF2 single point, with a search for lower electronic states, 3 runs (150 atoms): 28 to 60 s each on 16 vCPUs (AMD EPYC).", "RPBE single point, with a search for lower electronic states, 3 runs (150 atoms): 17 to 54 s each on 16 vCPUs (AMD EPYC, Intel Xeon).", "HSE06-D3(BJ) single point, with a search for lower electronic states (150 atoms): 15 s on one H100.", "ωB97M-V single point, with a search for lower electronic states (150 atoms): 19 s on one H100.", "rev-vdW-DF2 single points on 6 structures in the DFT code, with a search for lower electronic states (155 atoms): 240 s on 16 vCPUs (AMD EPYC).", "RPBE single points on 6 structures in the DFT code, with a search for lower electronic states (155 atoms): 417 s on 16 vCPUs (Intel Xeon).", "HSE06-D3(BJ) single points on 6 structures in the DFT code, with a search for lower electronic states (155 atoms): 87 s on one H100.", "ωB97M-V single points on 6 structures in the DFT code, with a search for lower electronic states (155 atoms): 168 s on one H100.", "r²SCAN+rVV10 single points on 6 structures in the DFT code, with a search for lower electronic states (155 atoms): 1,194 s on 16 vCPUs (AMD EPYC 9755).", "r²SCAN+rVV10 force constants by finite differences in the DFT code, 7 runs (150 to 155 atoms): 375 to 918 s each on 16 vCPUs (AMD EPYC, AMD EPYC 9755, Intel Xeon, Intel Xeon 6975P-C, Intel Xeon Platinum 8124M).", "r²SCAN+rVV10 force constants by finite differences in the DFT code, 2 runs (5 atoms): 40 to 41 s each on 8 vCPUs (AMD EPYC).", "search for bound states with the learned potential PET-MAD and D3(BJ) (155 atoms): 293 s on 16 vCPUs (Intel Xeon).", "HSE06-D3(BJ) single point, with a search for lower electronic states (150 atoms): 21 s on one H200.", "ωB97M-V single point, with a search for lower electronic states (150 atoms): 25 s on one H200.", "search for low forms with the learned potential PET-MAD and D3(BJ) (150 atoms): 1,852 s on 16 vCPUs (AMD EPYC).", "HSE06-D3(BJ) single point, with a search for lower electronic states (150 atoms): 218 s on 16 vCPUs (AMD EPYC).", "ωB97M-V single point, with a search for lower electronic states (150 atoms): 741 s on 16 vCPUs (AMD EPYC).", "r²SCAN+rVV10 relaxation of a molecule in the DFT code, with the learned potential OrbMol-v2 choosing the steps, 2 runs (5 atoms): 15 to 27 s each on 16 vCPUs (AMD EPYC)."]}